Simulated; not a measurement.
{"series": "On SnF₄(001), one Sn atom takes one H after another", "what_changes": "their number", "about": "These values are gathered from the members' own records, and the series may have further members that aren't given here. A pair of members is compared in the methods that have both. The methods disagree on it if two put it in opposite orders, each by more than any stated margin, and it's otherwise too close to tell if one is within that margin. Signs are counted likewise. A percentage is null where the mean size is within the margin. Agreement between methods doesn't show that they're right.", "quantities": [{"quantity": "the energy to take up the last ligand from its acid, in eV", "methods_and_checks": ["A model of a step in thermal atomic layer etching. Materials and reagents are varied systematically, so this pair needn't be a known or workable etch. Each value is the energy of its equation's right side less the left, so a large positive one is a very unfavourable step. What isn't in square brackets is a gas. Each gas is the one written molecule, though some would condense or form dimers, as those of Al and Ga do strongly. Plane-wave PAW DFT, with no zero-point terms. Learned potentials proposed the structures, r²SCAN+rVV10 converged them, and any other method is a single point on those. RPBE has no dispersion term, so can put a state that dispersion binds, as it does a large adsorbed molecule, far too high. This sort missed our check against the temperatures at which chlorosilanes and TiCl₄ begin to etch fluoride powders, which tests only an order. Over 17 cases, the energy of an atom's whole removal from one flat face in r²SCAN+rVV10 put 28 of 38 like pairs (74%) in the measured order, where the mark was 75% and chance gives 50%. Those cases rest on seven slabs, and no other ligand or sort of surface was tested. With two or more ligands on the atom, one search alone can miss a far lower form. "], "members": [{"member": "1", "note": "[surface] + H₂ → [Sn with 1 H] + HF. By a learned potential, the surface with 1 H on its Sn atom and 1 F fewer is metastable by about 0.7 eV.", "r²SCAN+rVV10": 0.2, "HSE06-D3(BJ)": -0.06, "rev-vdW-DF2": 0.08, "RPBE": 0.04, "ωB97M-V": 0.02}, {"member": "2", "note": "[Sn with 1 H] + H₂ → [Sn with 2 H] + HF. With 2 H, 1 H lies under the surface, and no way there was calculated. So that state's energy isn't that of binding on top. By a learned potential, the surface with 2 H on its Sn atom and 2 F fewer is metastable by about 0.7 eV.", "r²SCAN+rVV10": 0.57, "HSE06-D3(BJ)": 0.2, "rev-vdW-DF2": 0.36, "RPBE": 0.12, "ωB97M-V": 0.38}, {"member": "3", "note": "[Sn with 2 H] + H₂ → [Sn with 3 H] + HF. With 2 H, 1 H lies under the surface, and no way there was calculated. So that state's energy isn't that of binding on top. With 3 H, 1 H lies under the surface, and no way there was calculated. So that state's energy isn't that of binding on top. By a learned potential, the surface with 3 H on its Sn atom and 3 F fewer is metastable by about 1.2 eV.", "r²SCAN+rVV10": 1.25, "HSE06-D3(BJ)": 1.0, "rev-vdW-DF2": 0.95, "RPBE": 0.72, "ωB97M-V": 1.18}, {"member": "4", "note": "[Sn with 3 H] + H₂ → [Sn with 4 H] + HF. With 3 H, 1 H lies under the surface, and no way there was calculated. So that state's energy isn't that of binding on top. With 4 H, 1 H lies under the surface, and no way there was calculated. So that state's energy isn't that of binding on top. By a learned potential, the surface with 4 H on its Sn atom and 4 F fewer is metastable by about 2.7 eV.", "r²SCAN+rVV10": 1.28, "HSE06-D3(BJ)": 1.04, "rev-vdW-DF2": 0.97, "RPBE": 0.72, "ωB97M-V": 1.24}], "agreement": {"margin": 0.03, "all methods but RPBE": {"on_each_member's_sign": {"agree": 3, "disagree": 1}, "on_each_pair's_order": {"agree": 5, "disagree": 0, "too_close_to_tell": 1}}, "all methods": {"on_each_member's_sign": {"agree": 3, "disagree": 1}, "on_each_pair's_order": {"agree": 5, "disagree": 0, "too_close_to_tell": 1}}, "HSE06-D3(BJ) against r²SCAN+rVV10": {"on_each_member's_sign": {"agree": 3, "disagree": 1}, "on_each_pair's_order": {"agree": 5, "disagree": 0, "too_close_to_tell": 1}, "mean_difference": -0.28, "mean_absolute_difference_as_percent_of_the_mean_size": 33.9, "mean_absolute_difference_in_changes_between_members_as_percent_of_their_mean_size": 10.2}, "rev-vdW-DF2 against r²SCAN+rVV10": {"on_each_member's_sign": {"agree": 4, "disagree": 0}, "on_each_pair's_order": {"agree": 5, "disagree": 0, "too_close_to_tell": 1}, "mean_difference": -0.235, "mean_absolute_difference_as_percent_of_the_mean_size": 28.5, "mean_absolute_difference_in_changes_between_members_as_percent_of_their_mean_size": 16.8}, "ωB97M-V against r²SCAN+rVV10": {"on_each_member's_sign": {"agree": 3, "disagree": 0, "too_close_to_tell": 1}, "on_each_pair's_order": {"agree": 5, "disagree": 0, "too_close_to_tell": 1}, "mean_difference": -0.12, "mean_absolute_difference_as_percent_of_the_mean_size": 14.5, "mean_absolute_difference_in_changes_between_members_as_percent_of_their_mean_size": 14.3}, "RPBE against r²SCAN+rVV10": {"on_each_member's_sign": {"agree": 4, "disagree": 0}, "on_each_pair's_order": {"agree": 5, "disagree": 0, "too_close_to_tell": 1}, "mean_difference": -0.425, "mean_absolute_difference_as_percent_of_the_mean_size": 51.5, "mean_absolute_difference_in_changes_between_members_as_percent_of_their_mean_size": 32.7}}}, {"quantity": "the energy for the atom to leave with its ligands, in eV", "methods_and_checks": ["A model of a step in thermal atomic layer etching. Materials and reagents are varied systematically, so this pair needn't be a known or workable etch. Each value is the energy of its equation's right side less the left, so a large positive one is a very unfavourable step. What isn't in square brackets is a gas. Each gas is the one written molecule, though some would condense or form dimers, as those of Al and Ga do strongly. Plane-wave PAW DFT, with no zero-point terms. Learned potentials proposed the structures, r²SCAN+rVV10 converged them, and any other method is a single point on those. RPBE has no dispersion term, so can put a state that dispersion binds, as it does a large adsorbed molecule, far too high. This sort missed our check against the temperatures at which chlorosilanes and TiCl₄ begin to etch fluoride powders, which tests only an order. Over 17 cases, the energy of an atom's whole removal from one flat face in r²SCAN+rVV10 put 28 of 38 like pairs (74%) in the measured order, where the mark was 75% and chance gives 50%. Those cases rest on seven slabs, and no other ligand or sort of surface was tested. With two or more ligands on the atom, one search alone can miss a far lower form. "], "members": [{"member": "1", "note": "[Sn with 1 H] → [vacancy] + SnHF₃. By a learned potential, the surface with 1 H on its Sn atom and 1 F fewer is metastable by about 0.7 eV.", "r²SCAN+rVV10": 4.5, "HSE06-D3(BJ)": 4.04, "rev-vdW-DF2": 3.27, "RPBE": 1.47, "ωB97M-V": 4.27}, {"member": "2", "note": "[Sn with 2 H] → [vacancy] + SnH₂F₂. With 2 H, 1 H lies under the surface, and no way there was calculated. So that state's energy isn't that of binding on top. By a learned potential, the surface with 2 H on its Sn atom and 2 F fewer is metastable by about 0.7 eV.", "r²SCAN+rVV10": 4.35, "HSE06-D3(BJ)": 4.07, "rev-vdW-DF2": 3.28, "RPBE": 1.66, "ωB97M-V": 4.19}, {"member": "3", "note": "[Sn with 3 H] → [vacancy] + SnH₃F. With 3 H, 1 H lies under the surface, and no way there was calculated. So that state's energy isn't that of binding on top. By a learned potential, the surface with 3 H on its Sn atom and 3 F fewer is metastable by about 1.2 eV.", "r²SCAN+rVV10": 3.64, "HSE06-D3(BJ)": 3.42, "rev-vdW-DF2": 2.84, "RPBE": 1.39, "ωB97M-V": 3.44}, {"member": "4", "note": "[Sn with 4 H] → [vacancy] + SnH₄. With 4 H, 1 H lies under the surface, and no way there was calculated. So that state's energy isn't that of binding on top. By a learned potential, the surface with 4 H on its Sn atom and 4 F fewer is metastable by about 2.7 eV.", "r²SCAN+rVV10": 2.82, "HSE06-D3(BJ)": 2.67, "rev-vdW-DF2": 2.32, "RPBE": 1.06, "ωB97M-V": 2.57}], "agreement": {"margin": 0.03, "all methods but RPBE": {"on_each_member's_sign": {"agree": 4, "disagree": 0}, "on_each_pair's_order": {"agree": 5, "disagree": 0, "too_close_to_tell": 1}}, "all methods": {"on_each_member's_sign": {"agree": 4, "disagree": 0}, "on_each_pair's_order": {"agree": 5, "disagree": 1}}, "HSE06-D3(BJ) against r²SCAN+rVV10": {"on_each_member's_sign": {"agree": 4, "disagree": 0}, "on_each_pair's_order": {"agree": 5, "disagree": 0, "too_close_to_tell": 1}, "mean_difference": -0.277, "mean_absolute_difference_as_percent_of_the_mean_size": 7.3, "mean_absolute_difference_in_changes_between_members_as_percent_of_their_mean_size": 17.2}, "rev-vdW-DF2 against r²SCAN+rVV10": {"on_each_member's_sign": {"agree": 4, "disagree": 0}, "on_each_pair's_order": {"agree": 5, "disagree": 0, "too_close_to_tell": 1}, "mean_difference": -0.9, "mean_absolute_difference_as_percent_of_the_mean_size": 23.5, "mean_absolute_difference_in_changes_between_members_as_percent_of_their_mean_size": 42.8}, "ωB97M-V against r²SCAN+rVV10": {"on_each_member's_sign": {"agree": 4, "disagree": 0}, "on_each_pair's_order": {"agree": 6, "disagree": 0}, "mean_difference": -0.21, "mean_absolute_difference_as_percent_of_the_mean_size": 5.5, "mean_absolute_difference_in_changes_between_members_as_percent_of_their_mean_size": 5.2}, "RPBE against r²SCAN+rVV10": {"on_each_member's_sign": {"agree": 4, "disagree": 0}, "on_each_pair's_order": {"agree": 5, "disagree": 1}, "mean_difference": -2.43, "mean_absolute_difference_as_percent_of_the_mean_size": 63.6, "mean_absolute_difference_in_changes_between_members_as_percent_of_their_mean_size": 73.9}}}, {"quantity": "the energy of the whole removal from this site, in eV", "methods_and_checks": ["A model of a step in thermal atomic layer etching. Materials and reagents are varied systematically, so this pair needn't be a known or workable etch. Each value is the energy of its equation's right side less the left, so a large positive one is a very unfavourable step. What isn't in square brackets is a gas. Each gas is the one written molecule, though some would condense or form dimers, as those of Al and Ga do strongly. Plane-wave PAW DFT, with no zero-point terms. Learned potentials proposed the structures, r²SCAN+rVV10 converged them, and any other method is a single point on those. RPBE has no dispersion term, so can put a state that dispersion binds, as it does a large adsorbed molecule, far too high. This sort missed our check against the temperatures at which chlorosilanes and TiCl₄ begin to etch fluoride powders, which tests only an order. Over 17 cases, the energy of an atom's whole removal from one flat face in r²SCAN+rVV10 put 28 of 38 like pairs (74%) in the measured order, where the mark was 75% and chance gives 50%. Those cases rest on seven slabs, and no other ligand or sort of surface was tested. With two or more ligands on the atom, one search alone can miss a far lower form. "], "members": [{"member": "1", "note": "[surface] + H₂ → [vacancy] + SnHF₃ + HF.", "r²SCAN+rVV10": 4.7, "HSE06-D3(BJ)": 3.98, "rev-vdW-DF2": 3.35, "RPBE": 1.51, "ωB97M-V": 4.29}, {"member": "2", "note": "[surface] + 2 H₂ → [vacancy] + SnH₂F₂ + 2 HF.", "r²SCAN+rVV10": 5.12, "HSE06-D3(BJ)": 4.21, "rev-vdW-DF2": 3.72, "RPBE": 1.83, "ωB97M-V": 4.6}, {"member": "3", "note": "[surface] + 3 H₂ → [vacancy] + SnH₃F + 3 HF.", "r²SCAN+rVV10": 5.66, "HSE06-D3(BJ)": 4.56, "rev-vdW-DF2": 4.23, "RPBE": 2.28, "ωB97M-V": 5.02}, {"member": "4", "note": "[surface] + 4 H₂ → [vacancy] + SnH₄ + 4 HF.", "r²SCAN+rVV10": 6.12, "HSE06-D3(BJ)": 4.85, "rev-vdW-DF2": 4.67, "RPBE": 2.66, "ωB97M-V": 5.39}], "agreement": {"margin": 0.03, "all methods but RPBE": {"on_each_member's_sign": {"agree": 4, "disagree": 0}, "on_each_pair's_order": {"agree": 6, "disagree": 0}}, "all methods": {"on_each_member's_sign": {"agree": 4, "disagree": 0}, "on_each_pair's_order": {"agree": 6, "disagree": 0}}, "HSE06-D3(BJ) against r²SCAN+rVV10": {"on_each_member's_sign": {"agree": 4, "disagree": 0}, "on_each_pair's_order": {"agree": 6, "disagree": 0}, "mean_difference": -1.0, "mean_absolute_difference_as_percent_of_the_mean_size": 18.5, "mean_absolute_difference_in_changes_between_members_as_percent_of_their_mean_size": 38.3}, "rev-vdW-DF2 against r²SCAN+rVV10": {"on_each_member's_sign": {"agree": 4, "disagree": 0}, "on_each_pair's_order": {"agree": 6, "disagree": 0}, "mean_difference": -1.41, "mean_absolute_difference_as_percent_of_the_mean_size": 26.1, "mean_absolute_difference_in_changes_between_members_as_percent_of_their_mean_size": 6.9}, "ωB97M-V against r²SCAN+rVV10": {"on_each_member's_sign": {"agree": 4, "disagree": 0}, "on_each_pair's_order": {"agree": 6, "disagree": 0}, "mean_difference": -0.575, "mean_absolute_difference_as_percent_of_the_mean_size": 10.6, "mean_absolute_difference_in_changes_between_members_as_percent_of_their_mean_size": 22.5}, "RPBE against r²SCAN+rVV10": {"on_each_member's_sign": {"agree": 4, "disagree": 0}, "on_each_pair's_order": {"agree": 6, "disagree": 0}, "mean_difference": -3.33, "mean_absolute_difference_as_percent_of_the_mean_size": 61.7, "mean_absolute_difference_in_changes_between_members_as_percent_of_their_mean_size": 18.7}}}, {"quantity": "the energy of the whole removal from the bulk crystal, in eV", "methods_and_checks": ["A model of a step in thermal atomic layer etching. Materials and reagents are varied systematically, so this pair needn't be a known or workable etch. Each value is the energy of its equation's right side less the left, so a large positive one is a very unfavourable step. What isn't in square brackets is a gas. Each gas is the one written molecule, though some would condense or form dimers, as those of Al and Ga do strongly. Plane-wave PAW DFT, with no zero-point terms. Learned potentials proposed the structures, r²SCAN+rVV10 converged them, and any other method is a single point on those. RPBE has no dispersion term, so can put a state that dispersion binds, as it does a large adsorbed molecule, far too high. This sort missed our check against the temperatures at which chlorosilanes and TiCl₄ begin to etch fluoride powders, which tests only an order. Over 17 cases, the energy of an atom's whole removal from one flat face in r²SCAN+rVV10 put 28 of 38 like pairs (74%) in the measured order, where the mark was 75% and chance gives 50%. Those cases rest on seven slabs, and no other ligand or sort of surface was tested. With two or more ligands on the atom, one search alone can miss a far lower form. "], "members": [{"member": "1", "note": "[Sn's share of the crystal] + H₂ → SnHF₃ + HF.", "r²SCAN+rVV10": 2.26, "HSE06-D3(BJ)": 1.68, "rev-vdW-DF2": 1.54, "RPBE": 0.34, "ωB97M-V": 1.96}, {"member": "2", "note": "[Sn's share of the crystal] + 2 H₂ → SnH₂F₂ + 2 HF.", "r²SCAN+rVV10": 2.69, "HSE06-D3(BJ)": 1.91, "rev-vdW-DF2": 1.91, "RPBE": 0.65, "ωB97M-V": 2.26}, {"member": "3", "note": "[Sn's share of the crystal] + 3 H₂ → SnH₃F + 3 HF.", "r²SCAN+rVV10": 3.23, "HSE06-D3(BJ)": 2.26, "rev-vdW-DF2": 2.41, "RPBE": 1.1, "ωB97M-V": 2.69}, {"member": "4", "note": "[Sn's share of the crystal] + 4 H₂ → SnH₄ + 4 HF.", "r²SCAN+rVV10": 3.69, "HSE06-D3(BJ)": 2.55, "rev-vdW-DF2": 2.86, "RPBE": 1.49, "ωB97M-V": 3.05}], "agreement": {"margin": 0.03, "all methods but RPBE": {"on_each_member's_sign": {"agree": 4, "disagree": 0}, "on_each_pair's_order": {"agree": 6, "disagree": 0}}, "all methods": {"on_each_member's_sign": {"agree": 4, "disagree": 0}, "on_each_pair's_order": {"agree": 6, "disagree": 0}}, "HSE06-D3(BJ) against r²SCAN+rVV10": {"on_each_member's_sign": {"agree": 4, "disagree": 0}, "on_each_pair's_order": {"agree": 6, "disagree": 0}, "mean_difference": -0.868, "mean_absolute_difference_as_percent_of_the_mean_size": 29.2, "mean_absolute_difference_in_changes_between_members_as_percent_of_their_mean_size": 38.7}, "rev-vdW-DF2 against r²SCAN+rVV10": {"on_each_member's_sign": {"agree": 4, "disagree": 0}, "on_each_pair's_order": {"agree": 6, "disagree": 0}, "mean_difference": -0.787, "mean_absolute_difference_as_percent_of_the_mean_size": 26.5, "mean_absolute_difference_in_changes_between_members_as_percent_of_their_mean_size": 7.7}, "ωB97M-V against r²SCAN+rVV10": {"on_each_member's_sign": {"agree": 4, "disagree": 0}, "on_each_pair's_order": {"agree": 6, "disagree": 0}, "mean_difference": -0.478, "mean_absolute_difference_as_percent_of_the_mean_size": 16.1, "mean_absolute_difference_in_changes_between_members_as_percent_of_their_mean_size": 23.4}, "RPBE against r²SCAN+rVV10": {"on_each_member's_sign": {"agree": 4, "disagree": 0}, "on_each_pair's_order": {"agree": 6, "disagree": 0}, "mean_difference": -2.07, "mean_absolute_difference_as_percent_of_the_mean_size": 69.8, "mean_absolute_difference_in_changes_between_members_as_percent_of_their_mean_size": 19.3}}}, {"quantity": "the energy to take up the last ligand from another reagent, in eV", "methods_and_checks": ["A model of a step in thermal atomic layer etching. Materials and reagents are varied systematically, so this pair needn't be a known or workable etch. Each value is the energy of its equation's right side less the left, so a large positive one is a very unfavourable step. What isn't in square brackets is a gas. Each gas is the one written molecule, though some would condense or form dimers, as those of Al and Ga do strongly. Plane-wave PAW DFT, with no zero-point terms. Learned potentials proposed the structures, r²SCAN+rVV10 converged them, and any other method is a single point on those. RPBE has no dispersion term, so can put a state that dispersion binds, as it does a large adsorbed molecule, far too high. This sort missed our check against the temperatures at which chlorosilanes and TiCl₄ begin to etch fluoride powders, which tests only an order. Over 17 cases, the energy of an atom's whole removal from one flat face in r²SCAN+rVV10 put 28 of 38 like pairs (74%) in the measured order, where the mark was 75% and chance gives 50%. Those cases rest on seven slabs, and no other ligand or sort of surface was tested. With two or more ligands on the atom, one search alone can miss a far lower form. "], "members": [{"member": "1", "note": "[surface] + SiH₄ → [Sn with 1 H] + SiH₃F. By a learned potential, the surface with 1 H on its Sn atom and 1 F fewer is metastable by about 0.7 eV.", "r²SCAN+rVV10": -0.96, "HSE06-D3(BJ)": -1.06, "rev-vdW-DF2": -1.02, "RPBE": -0.93, "ωB97M-V": -1.08}, {"member": "2", "note": "[Sn with 1 H] + SiH₄ → [Sn with 2 H] + SiH₃F. With 2 H, 1 H lies under the surface, and no way there was calculated. So that state's energy isn't that of binding on top. By a learned potential, the surface with 2 H on its Sn atom and 2 F fewer is metastable by about 0.7 eV.", "r²SCAN+rVV10": -0.59, "HSE06-D3(BJ)": -0.8, "rev-vdW-DF2": -0.74, "RPBE": -0.85, "ωB97M-V": -0.72}, {"member": "3", "note": "[Sn with 2 H] + SiH₄ → [Sn with 3 H] + SiH₃F. With 2 H, 1 H lies under the surface, and no way there was calculated. So that state's energy isn't that of binding on top. With 3 H, 1 H lies under the surface, and no way there was calculated. So that state's energy isn't that of binding on top. By a learned potential, the surface with 3 H on its Sn atom and 3 F fewer is metastable by about 1.2 eV.", "r²SCAN+rVV10": 0.09, "HSE06-D3(BJ)": 0.0, "rev-vdW-DF2": -0.15, "RPBE": -0.25, "ωB97M-V": 0.07}, {"member": "4", "note": "[Sn with 3 H] + SiH₄ → [Sn with 4 H] + SiH₃F. With 3 H, 1 H lies under the surface, and no way there was calculated. So that state's energy isn't that of binding on top. With 4 H, 1 H lies under the surface, and no way there was calculated. So that state's energy isn't that of binding on top. By a learned potential, the surface with 4 H on its Sn atom and 4 F fewer is metastable by about 2.7 eV.", "r²SCAN+rVV10": 0.12, "HSE06-D3(BJ)": 0.04, "rev-vdW-DF2": -0.13, "RPBE": -0.26, "ωB97M-V": 0.14}], "agreement": {"margin": 0.03, "all methods but RPBE": {"on_each_member's_sign": {"agree": 2, "disagree": 2}, "on_each_pair's_order": {"agree": 5, "disagree": 0, "too_close_to_tell": 1}}, "all methods": {"on_each_member's_sign": {"agree": 2, "disagree": 2}, "on_each_pair's_order": {"agree": 5, "disagree": 0, "too_close_to_tell": 1}}, "HSE06-D3(BJ) against r²SCAN+rVV10": {"on_each_member's_sign": {"agree": 3, "disagree": 0, "too_close_to_tell": 1}, "on_each_pair's_order": {"agree": 5, "disagree": 0, "too_close_to_tell": 1}, "mean_difference": -0.12, "mean_absolute_difference_as_percent_of_the_mean_size": 27.3, "mean_absolute_difference_in_changes_between_members_as_percent_of_their_mean_size": 10.2}, "rev-vdW-DF2 against r²SCAN+rVV10": {"on_each_member's_sign": {"agree": 2, "disagree": 2}, "on_each_pair's_order": {"agree": 5, "disagree": 0, "too_close_to_tell": 1}, "mean_difference": -0.175, "mean_absolute_difference_as_percent_of_the_mean_size": 39.8, "mean_absolute_difference_in_changes_between_members_as_percent_of_their_mean_size": 16.8}, "ωB97M-V against r²SCAN+rVV10": {"on_each_member's_sign": {"agree": 4, "disagree": 0}, "on_each_pair's_order": {"agree": 5, "disagree": 0, "too_close_to_tell": 1}, "mean_difference": -0.0625, "mean_absolute_difference_as_percent_of_the_mean_size": 16.5, "mean_absolute_difference_in_changes_between_members_as_percent_of_their_mean_size": 14.0}, "RPBE against r²SCAN+rVV10": {"on_each_member's_sign": {"agree": 2, "disagree": 2}, "on_each_pair's_order": {"agree": 5, "disagree": 0, "too_close_to_tell": 1}, "mean_difference": -0.238, "mean_absolute_difference_as_percent_of_the_mean_size": 57.4, "mean_absolute_difference_in_changes_between_members_as_percent_of_their_mean_size": 33.4}}}, {"quantity": "the energy of the whole removal from this site by that reagent, in eV", "methods_and_checks": ["A model of a step in thermal atomic layer etching. Materials and reagents are varied systematically, so this pair needn't be a known or workable etch. Each value is the energy of its equation's right side less the left, so a large positive one is a very unfavourable step. What isn't in square brackets is a gas. Each gas is the one written molecule, though some would condense or form dimers, as those of Al and Ga do strongly. Plane-wave PAW DFT, with no zero-point terms. Learned potentials proposed the structures, r²SCAN+rVV10 converged them, and any other method is a single point on those. RPBE has no dispersion term, so can put a state that dispersion binds, as it does a large adsorbed molecule, far too high. This sort missed our check against the temperatures at which chlorosilanes and TiCl₄ begin to etch fluoride powders, which tests only an order. Over 17 cases, the energy of an atom's whole removal from one flat face in r²SCAN+rVV10 put 28 of 38 like pairs (74%) in the measured order, where the mark was 75% and chance gives 50%. Those cases rest on seven slabs, and no other ligand or sort of surface was tested. With two or more ligands on the atom, one search alone can miss a far lower form. "], "members": [{"member": "1", "note": "[surface] + SiH₄ → [vacancy] + SnHF₃ + SiH₃F.", "r²SCAN+rVV10": 3.54, "HSE06-D3(BJ)": 2.98, "rev-vdW-DF2": 2.25, "RPBE": 0.54, "ωB97M-V": 3.19}, {"member": "2", "note": "[surface] + 2 SiH₄ → [vacancy] + SnH₂F₂ + 2 SiH₃F.", "r²SCAN+rVV10": 2.81, "HSE06-D3(BJ)": 2.22, "rev-vdW-DF2": 1.52, "RPBE": -0.12, "ωB97M-V": 2.39}, {"member": "3", "note": "[surface] + 3 SiH₄ → [vacancy] + SnH₃F + 3 SiH₃F.", "r²SCAN+rVV10": 2.19, "HSE06-D3(BJ)": 1.57, "rev-vdW-DF2": 0.92, "RPBE": -0.64, "ωB97M-V": 1.71}, {"member": "4", "note": "[surface] + 4 SiH₄ → [vacancy] + SnH₄ + 4 SiH₃F.", "r²SCAN+rVV10": 1.49, "HSE06-D3(BJ)": 0.85, "rev-vdW-DF2": 0.27, "RPBE": -1.23, "ωB97M-V": 0.97}], "agreement": {"margin": 0.03, "all methods but RPBE": {"on_each_member's_sign": {"agree": 4, "disagree": 0}, "on_each_pair's_order": {"agree": 6, "disagree": 0}}, "all methods": {"on_each_member's_sign": {"agree": 1, "disagree": 3}, "on_each_pair's_order": {"agree": 6, "disagree": 0}}, "HSE06-D3(BJ) against r²SCAN+rVV10": {"on_each_member's_sign": {"agree": 4, "disagree": 0}, "on_each_pair's_order": {"agree": 6, "disagree": 0}, "mean_difference": -0.602, "mean_absolute_difference_as_percent_of_the_mean_size": 24.0, "mean_absolute_difference_in_changes_between_members_as_percent_of_their_mean_size": 4.0}, "rev-vdW-DF2 against r²SCAN+rVV10": {"on_each_member's_sign": {"agree": 4, "disagree": 0}, "on_each_pair's_order": {"agree": 6, "disagree": 0}, "mean_difference": -1.27, "mean_absolute_difference_as_percent_of_the_mean_size": 50.5, "mean_absolute_difference_in_changes_between_members_as_percent_of_their_mean_size": 3.4}, "ωB97M-V against r²SCAN+rVV10": {"on_each_member's_sign": {"agree": 4, "disagree": 0}, "on_each_pair's_order": {"agree": 6, "disagree": 0}, "mean_difference": -0.443, "mean_absolute_difference_as_percent_of_the_mean_size": 17.6, "mean_absolute_difference_in_changes_between_members_as_percent_of_their_mean_size": 8.4}, "RPBE against r²SCAN+rVV10": {"on_each_member's_sign": {"agree": 1, "disagree": 3}, "on_each_pair's_order": {"agree": 6, "disagree": 0}, "mean_difference": -2.87, "mean_absolute_difference_as_percent_of_the_mean_size": 114.5, "mean_absolute_difference_in_changes_between_members_as_percent_of_their_mean_size": 13.9}}}]}